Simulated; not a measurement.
{"formula": "Sn4GeTe4Se", "space_group": "R3m", "property": "band gap", "method": {"name": "HSE06, without phonons or spin–orbit coupling, but for the values that name the coupling", "program": "dft"}, "notes": ["The change that spin–orbit coupling makes to the gap is from HSE06 made self-consistent with it.", "The gap with the coupling is the one to compare with measurement.", "In our tests on 16 gaps under 4 eV, HSE06 with the coupling was 0.2 eV narrower than measured on average, and it can be 1 eV narrower in an ionic crystal.", "Coordinates of k are in the reciprocal axes of the conventional cell.", "The remaining notes are on the crystal's structure and ground state.", "The ground state's two gaps alone don't show whether spin–orbit coupling has inverted the bands."], "caution": "Some of these results are doubtful; see the notes after them.", "structure": {"cell": {"a": 4.357, "c": 54.724}, "sites": [["Sn", "3a", 0, 0, 0], ["Sn", "3a", 0, 0, 0.1933], ["Sn", "3a", 0, 0, 0.4033], ["Sn", "3a", 0, 0, 0.5966], ["Ge", "3a", 0, 0, 0.8021], ["Te", "3a", 0, 0, 0.1089], ["Te", "3a", 0, 0, 0.3023], ["Te", "3a", 0, 0, 0.7056], ["Te", "3a", 0, 0, 0.899], ["Se", "3a", 0, 0, 0.501]], "relaxed_in": "r²SCAN+rVV10", "starting_structure": "a calculated one from the Materials Project"}, "values": {"band_gap_eV": 0.35, "gap_type": "indirect", "valence_top_at": "zone-boundary point k = (0, 0, 1.5)", "conduction_bottom_at": "zone-boundary point k = (0.5, 0, 0.5)", "least_direct_gap_eV": 0.45, "least_direct_gap_at": "zone-boundary point k = (0.5, 0, 0.5)", "band_gap_with_spin_orbit_eV": 0.17, "least_direct_gap_with_spin_orbit_eV": 0.3}, "ground_state": {"method": "r²SCAN+rVV10", "program": "dft", "energy_above_hull_meV_per_atom": 28, "band_gap_eV": 0.26, "band_gap_with_spin_orbit_eV": 0.09, "magnetic_order": "none"}, "notes_on_the_results": {"notes": ["In so narrow a gap the coupling may have inverted the bands, which this calculation doesn't check."], "on_the_method": {"known_error": "In our tests on 27 semiconductors to which it gave under 1 eV, HSE06 missed the measured gap by 0.2 eV on average."}}, "run_times": {"this_property": ["HSE06 single point with band energies, 4 runs (10 atoms): from 44 s (49 k-points, bands at 5 k-points) to 71 s (64 k-points, bands at 8 k-points) on 16 vCPUs (AMD EPYC), summing to 3.8 min.", "HSE06+SOC single point with band energies, 8 runs (10 atoms, 49 k-points): from 5.2 min (bands at 8 k-points) to 7.3 min (bands at 15 k-points) on 32 vCPUs (AMD EPYC), summing to 49 min.", "Together these used 27 vCPU-hours."]}}